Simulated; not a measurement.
{"material": "amorphous Ge₉Se₈₁S₁₀", "family": "selector and phase-change alloys", "design": {"base": "Se", "second": "Ge", "second_percent": 9, "third": "S", "third_percent": 10, "fourth": null, "fourth_percent": 0}, "nominal_atomic_percent": {"Ge": 9.0, "S": 10.0, "Se": 81.0}, "method": "One cell of this glass, which learned potentials quenched from the melt and DFT then relaxed. One cell's values scatter about the glass's. The melts were cooled under a load, which was chosen to bring six trial glasses near their measured densities. So fast a quench leaves more disorder than a real glass has, and the composition may really crystallise or unmix. VASP then calculated the cells in r²SCAN+rVV10 at one k-point, without spin. A cell counts as relaxed if no force is over 0.15 eV/Å. A learned potential proposes how the ions follow a strain or a field, and directions in which it slides are pinned. That can leave one cell's modulus a fifth too high. The moduli are Voigt's averages, an upper bound. Neighbours are counted within 0.4 Å of the sum of their covalent radii but not across four-membered rings, and their means are over the atoms. The mean bond length averages each kind of bond's median. The formation energy is from the elements' crystals and molecules, whose runs had their own cutoff and k-meshes, with no correction. The electrons' responses are plain r²SCAN's. The spectrum is of independent electrons on a finer mesh, with the empty bands raised by HSE06's shift. Tauc's line is fitted where α is 100,000 to 400,000 per cm. The index is at 1550 nm, from that spectrum alone. The index leaves out the defects' absorption, below the Tauc gap or under 0.25 eV in r²SCAN. A nearly gapless cell's index can be a fifth from the others'.", "check_against_measurements": {"summary": "Against measurements on chalcogenide films and glasses, this method's mean error, and its root-mean-square error in a change, were: density 3% low and 4% (32 cases, and 1 with no value); Young's modulus 14% low and 20% (32 cases); index 7% high and 11% (18 cases); dielectric constant κ 4% high and 24% (8 cases, and 2 with no value); Tauc gap 22% low and 29% (27 cases). Over amorphous materials of all sorts, they were 1% high and 2% for 50 bond lengths, and 1% high and 13% for 53 coordination numbers. Between like materials the Tauc gap did no better than predicting no change. There were too few cases to judge dielectric constant κ. No formation energy or thermal conductivity was compared.", "properties": {"density": {"bar": "met", "least_change_taken_as_resolved": "10%"}, "Young's modulus": {"bar": "missed, with an error in a change of 20%, against a bar of 13% and 44% for predicting no change", "least_change_taken_as_resolved": "22%"}, "refractive index": {"bar": "missed, with an error in a change of 11%, against a bar of 3.5% and 22% for predicting no change", "least_change_taken_as_resolved": "13%"}, "mean bond length": {"bar": "missed, with an error in a change of 2.7% among films, against a bar of 2% and 22% for predicting no change", "least_change_taken_as_resolved": "4%"}, "mean coordination number": {"bar": "missed, with an error in a change of 13% (15% among films), against a bar of 10% and 69% for predicting no change", "least_change_taken_as_resolved": "17%"}}, "failed": {"Tauc gap, between like materials": "an error in a change of 29%, against a bar of 9% and 24% for predicting no change"}}, "atoms_in_the_cell": {"Ge": 9, "S": 10, "Se": 81}, "density_g_per_cm3": 3.987, "youngs_modulus_gpa": 10.536, "mean_coordination": 2.2, "mean_bond_length_angstrom": 2.343, "formation_energy_ev_per_atom": 0.016, "static_dielectric_constant": 8.084, "refractive_index": 2.539, "tauc_gap_ev": 1.69, "bulk_modulus_gpa": 9.495, "shear_modulus_gpa": 4.006, "electronic_dielectric_constant": 6.356, "hse06_gap_between_levels_at_gamma_ev": 1.472, "failures": [], "structure_from_the_learned_potential": {"cubic_cell_side_angstrom": 14.446, "positions_angstrom": {"Ge": [[7.486, 0.181, 1.654], [5.722, 12.552, 3.788], [3.19, 10.349, 2.577], [2.075, 3.639, 0.715], [12.445, 1.171, 5.895], [4.199, 10.196, 13.429], [1.673, 11.137, 9.579], [11.772, 8.93, 3.648], [0.343, 8.726, 2.286]], "S": [[4.58, 13.112, 5.644], [9.913, 8.701, 13.218], [2.45, 8.256, 2.831], [2.711, 10.915, 0.471], [1.908, 0.267, 1.614], [2.597, 5.824, 5.647], [10.716, 2.47, 5.211], [1.773, 3.275, 2.911], [1.687, 9.194, 8.442], [11.996, 2.787, 11.238]], "Se": [[12.228, 5.558, 7.123], [11.9, 10.09, 1.608], [3.021, 4.308, 7.299], [13.592, 6.865, 8.51], [8.943, 7.53, 11.576], [4.84, 6.993, 11.737], [13.662, 0.443, 3.985], [6.617, 9.338, 9.695], [3.1, 1.487, 2.995], [10.5, 3.784, 12.484], [6.214, 9.013, 13.856], [4.724, 1.074, 10.919], [11.216, 11.442, 10.767], [13.833, 4.306, 6.009], [0.138, 12.68, 8.669], [8.379, 11.89, 13.1], [3.181, 8.751, 11.793], [9.616, 12.901, 9.827], [12.101, 10.337, 8.921], [9.369, 7.805, 0.638], [5.239, 13.847, 1.889], [13.322, 1.603, 12.522], [6.704, 1.422, 6.74], [0.285, 9.717, 6.784], [12.006, 10.812, 5.156], [9.849, 7.684, 4.24], [3.374, 1.502, 8.966], [10.534, 8.601, 8.518], [6.132, 2.008, 4.58], [6.364, 13.464, 6.9], [13.402, 13.033, 14.115], [4.111, 5.281, 4.225], [13.966, 2.339, 7.286], [10.811, 0.278, 9.053], [8.046, 1.942, 3.175], [0.202, 4.761, 14.297], [8.673, 9.725, 4.482], [1.19, 6.821, 13.62], [1.44, 1.189, 10.21], [13.552, 7.386, 3.804], [11.083, 6.048, 0.907], [11.51, 13.743, 6.967], [7.667, 4.49, 0.061], [7.704, 0.849, 13.85], [11.708, 5.73, 13.193], [3.763, 5.062, 12.437], [7.992, 12.873, 4.44], [2.175, 1.434, 14.146], [14.07, 10.997, 2.599], [10.906, 7.119, 10.331], [11.772, 14.2, 2.831], [5.456, 10.243, 3.269], [8.786, 4.19, 9.037], [4.744, 12.462, 12.886], [7.385, 7.983, 8.001], [3.904, 12.055, 9.237], [4.07, 4.913, 0.374], [7.26, 10.85, 0.442], [7.472, 4.649, 7.093], [11.071, 1.77, 1.703], [11.619, 3.309, 3.41], [5.931, 6.809, 4.626], [0.721, 12.907, 12.586], [0.905, 11.959, 6.497], [0.277, 5.123, 9.807], [14.115, 8.356, 0.014], [8.891, 12.792, 2.187], [0.884, 10.654, 11.78], [1.176, 3.049, 11.624], [6.207, 2.678, 14.132], [11.683, 14.228, 13.072], [1.992, 11.947, 3.736], [7.265, 3.606, 10.638], [9.943, 10.526, 6.291], [5.875, 6.099, 7.893], [6.564, 12.155, 11.526], [6.913, 1.244, 10.311], [5.062, 10.397, 8.129], [2.515, 5.528, 9.208], [6.415, 7.139, 2.376], [7.455, 4.951, 2.33]]}}, "structure_relaxed_by_dft": {"cubic_cell_side_angstrom": 14.533, "positions_angstrom": {"Ge": [[7.337, 0.033, 1.94], [5.515, 12.555, 4.092], [3.214, 10.401, 2.606], [2.334, 4.14, 0.758], [12.684, 1.268, 5.574], [4.467, 10.243, 13.558], [1.598, 11.201, 9.754], [11.854, 8.987, 3.566], [0.33, 8.807, 2.199]], "S": [[4.264, 13.197, 5.857], [10.021, 8.696, 13.164], [2.432, 8.304, 2.736], [2.945, 11.03, 0.458], [1.925, 0.518, 0.951], [2.633, 5.764, 5.581], [10.815, 2.514, 5.232], [1.829, 3.318, 2.764], [1.558, 9.203, 8.715], [12.021, 2.703, 11.298]], "Se": [[12.349, 5.424, 7.168], [11.956, 10.118, 1.5], [2.995, 4.262, 7.263], [13.645, 6.748, 8.633], [8.922, 7.614, 11.516], [4.95, 7.166, 11.659], [13.649, 0.561, 3.517], [6.577, 9.419, 9.661], [3.064, 1.416, 2.589], [10.581, 4.172, 12.122], [6.366, 8.929, 14.081], [4.864, 0.774, 10.909], [10.965, 11.765, 10.632], [13.974, 4.499, 5.79], [0.122, 12.751, 8.747], [8.656, 11.929, 13.912], [3.329, 8.926, 11.872], [9.754, 13.4, 9.433], [12.074, 10.472, 9.016], [9.543, 7.706, 0.463], [5.1, 13.728, 2.068], [12.846, 1.488, 12.892], [6.32, 1.454, 6.911], [0.2, 9.693, 6.983], [12.12, 10.923, 5.001], [9.98, 7.733, 4.267], [3.401, 1.543, 9.111], [10.616, 8.707, 8.415], [5.793, 2.016, 4.724], [5.983, 13.579, 7.174], [13.199, 13.032, 14.244], [4.212, 5.293, 4.21], [14.351, 2.414, 6.819], [11.367, 0.399, 8.778], [7.749, 1.869, 3.408], [0.379, 4.921, 14.283], [8.737, 9.722, 4.564], [1.281, 7.039, 13.559], [1.594, 0.962, 10.461], [13.65, 7.445, 3.731], [11.312, 5.98, 0.706], [12.149, 13.85, 6.789], [7.953, 4.39, 0.158], [7.575, 0.663, 14.193], [11.989, 5.864, 13.064], [4.023, 5.24, 12.558], [7.74, 12.931, 4.857], [2.87, 1.922, 13.939], [14.133, 11.086, 2.504], [10.782, 7.117, 10.168], [11.587, 14.261, 2.787], [5.337, 10.215, 3.658], [8.632, 4.333, 9.277], [5.199, 12.434, 12.941], [7.274, 8.125, 7.898], [3.816, 12.099, 9.467], [4.333, 5.344, 0.43], [7.334, 10.612, 0.91], [7.332, 4.616, 7.323], [10.591, 1.66, 1.734], [11.321, 3.316, 3.258], [6.041, 6.796, 4.684], [0.539, 13.026, 12.832], [0.884, 11.891, 6.628], [0.392, 5.181, 9.845], [14.175, 8.44, 14.454], [8.694, 12.73, 2.632], [0.898, 10.812, 12.018], [1.417, 2.627, 12.153], [6.337, 2.665, 14.444], [11.405, 14.119, 13.178], [1.939, 12.011, 3.661], [7.23, 3.541, 10.931], [10.104, 10.675, 6.229], [5.774, 6.244, 7.879], [7.256, 11.896, 12.008], [7.044, 1.191, 10.42], [4.967, 10.555, 8.2], [2.595, 5.567, 9.159], [6.657, 7.059, 2.466], [8.085, 5.126, 2.349]]}}, "run_times": ["melt and quench on a learned NEP in LAMMPS, and an anneal on PET-MAD-S 1.6, 6 runs (100 atoms): 1,220 to 1,337 s each on 4 vCPUs (AMD EPYC).", "r²SCAN+rVV10 relaxation in VASP, 6 runs (100 atoms): 725 to 4,110 s each on 16 vCPUs (AMD EPYC, Intel Xeon).", "r²SCAN response to a field in VASP, 4 runs (100 atoms): 2,512 to 3,212 s each on 16 vCPUs (AMD EPYC).", "r²SCAN+rVV10 force constants in VASP, 4 runs (100 atoms): 513 to 1,329 s each on 16 vCPUs (AMD EPYC, Intel Xeon).", "r²SCAN+rVV10 elastic constants in VASP, 6 runs (100 atoms): 918 to 1,626 s each on 16 vCPUs (AMD EPYC, Intel Xeon).", "HSE06 levels in VASP, 4 runs (100 atoms): 176 to 260 s each on 16 vCPUs (AMD EPYC, Intel Xeon).", "r²SCAN optical spectrum in VASP, 4 runs (100 atoms): 633 to 1,398 s each on 16 vCPUs (AMD EPYC, Intel Xeon)."]}